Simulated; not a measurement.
{"formula": "Li6Mn5O10", "space_group": "Cm", "property": "refractive index and optical absorption", "method": {"name": "r²SCAN+U by independent particles, moved to HSE06's gap, without excitons, local fields, phonons or spin–orbit coupling", "program": "dft", "known_error": "We have no test on magnets, and in our tests on 54 other crystals with direct gaps over 1.2 eV, it missed the refractive index measured below the gap by 3% on average."}, "notes": ["The onsets share the error of HSE06's gap. In our tests on 44 magnetic insulators of 3d metals, HSE06 missed the measured gap, mostly an edge of absorption, by 0.7 eV on average, and was usually too wide.", "The remaining notes are on the crystal's structure and ground state.", "In our tests on oxides, the gap in r²SCAN with a U missed measured ones by 0.5 eV on average, and was about as often too wide as too narrow.", "r²SCAN+U can choose the wrong magnetic order, or give one to a crystal that really has none."], "caution": "Some of these results are doubtful; see the notes after them.", "structure": {"cell": {"a": 5.629, "b": 14.522, "c": 5.109, "beta": 92.55}, "sites": [["Li", "4b", 0, 0.0919, 0], ["Li", "4b", 0.1014, 0.3986, 0.8208], ["Li", "4b", 0.1601, 0.2161, 0.8057], ["Mn", "2a", 0.8439, 0, 0.4346], ["Mn", "4b", 0.3305, 0.2963, 0.382], ["Mn", "4b", 0.3486, 0.098, 0.3719], ["O", "2a", 0.1772, 0, 0.1911], ["O", "2a", 0.4823, 0, 0.593], ["O", "4b", 0.1841, 0.1934, 0.1764], ["O", "4b", 0.197, 0.392, 0.1742], ["O", "4b", 0.4416, 0.3807, 0.6486], ["O", "4b", 0.4522, 0.1963, 0.6058]], "relaxed_in": "r²SCAN+U (U = 1.7 eV on Mn)", "starting_structure": "a calculated one from the Materials Project"}, "values": {"refractive_index_at_long_wavelengths": 2.02, "electronic_permittivity": 4.08, "refractive_index_at_589_nm": 2.31, "refractive_index_at_589_nm_by_polarisation": {"at 43° from a": 1.84, "at 45° from c": 2.07, "along b": 2.88}, "birefringence_at_long_wavelengths": 0.46, "birefringence_at_589_nm": 1.042, "abbe_number": null, "onset_of_direct_absorption_at_1_per_μm_eV": 2.31, "onset_above_band_gap_eV": 0.12, "onset_of_direct_absorption_at_10_per_μm_eV": 2.31, "direct_absorption_at_589_nm_per_μm": 0, "efficiency_of_an_ideal_solar_cell_0.5_μm_thick_by_direct_absorption_percent": 12.6}, "ground_state": {"method": "r²SCAN+U", "program": "dft", "energy_above_hull_meV_per_atom": 58, "magnetic_order": "antiferromagnetic"}, "notes_on_the_results": {"notes": ["Every transition is moved up by 1.26 eV, which makes the least direct gap 2.31 eV, as in HSE06. The band gap in HSE06 is 2.19 eV, and without phonons nothing is absorbed between the two.", "The transition across r²SCAN+U's least direct gap is weak: its Kane energy 2|p|²/m is 0.10 eV, as a mean over polarisations. No transition at that point up to 3.0 eV higher has a mean Kane energy of 1 eV. But absorption is strong just above that gap, so the transition across the least direct gap doesn't describe the edge.", "Some polarisation reaches 1 per μm at 2.31 eV, and at 2.83 eV all of them do, a spread of 0.52 eV. The first polarisation lies nearly perpendicular to the ac plane and the last at 36° from c, 52° apart. In between, the strongest absorption falls back to 0.62 per μm, at 2.76 eV.", "Up to 9 eV, the mean ε₂, smoothed by 0.1 eV, has peaks of 3.7 at 2.4 eV, 3.6 at 6.0 eV and 4.1 at 8.0 eV.", "The mean index doesn't rise from 656 nm to 486, where it is 2.18 and 1.49, so it has no Abbe number.", "Sunlight (AM1.5G) offers 10.8 mA/cm² above the band gap of 2.19 eV, of which a film 500 nm thick on a mirror, with no reflection at its front, absorbs 7.3 by direct transitions. With only the radiative loss of a perfect absorber with that gap, a film's efficiency would be 12.6%. That is as uncertain as the absorption near the edge.", "The shift exceeds the gap that it corrects, so the strength of the absorption near the edge is uncertain. Where that absorption is strong, the index is uncertain too, even at long wavelengths. In a magnet one shift for all transitions is crude, and those within an ion's own shell, which colour many such crystals, are missing. Its magnetic order, with its orbitals, has less symmetry than the given structure, and so adds to any difference between polarisations. Domains, or warmth, would average that part out.", "The remaining notes are on the crystal's structure and ground state.", "In its magnetic order, a distortion strains the crystal by up to 0.2% and shifts atoms by up to 0.02 Å, which is averaged out in the structure that is given."]}, "run_times": {"this_property": ["HSE06 single point with band energies (42 atoms, 24 k-points, bands at 4 k-points, spin-polarised): 4.2 min on 16 vCPUs (Intel Xeon).", "r²SCAN+U single point with independent-particle optics (42 atoms, 96 k-points, 305 bands, k·p interpolation between the k-points, spin-polarised): 6.2 min on 16 vCPUs (Intel Xeon).", "r²SCAN+U single point with independent-particle optics (42 atoms, 96 k-points, 1 k-point for the optics, 101 empty bands, spin-polarised): 3.7 min on 16 vCPUs (Intel Xeon).", "Together these used 3.8 vCPU-hours."]}}